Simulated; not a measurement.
{"formula": "Pm2O3", "space_group": "C2/m", "property": "refractive index and optical absorption", "method": {"name": "r²SCAN by independent particles, moved to HSE06's gap, without excitons, local fields, phonons or spin–orbit coupling", "program": "our DFT code", "known_error": "We have no test with 4f electrons held in the core, and in our tests on 54 other crystals with direct gaps over 1.2 eV, it missed the refractive index measured below the gap by 3% on average."}, "notes": ["The 4f electrons of Pm are held in the core, so every transition from or to them is missing, and the real crystal can absorb light below these onsets.", "Coordinates of k are in the reciprocal axes of the conventional cell.", "The remaining notes are on the crystal's structure and ground state.", "Pm is calculated as trivalent, with its 4f electrons held in the core, so their moment and levels are left out. Its PAW file is pslibrary's, regenerated with an added f projector that was set by agreement with VASP.", "The gap in r²SCAN is usually too narrow, but the 4f levels that are left out, above all Pr's and Tb's, can really lie inside a wide gap, and make the real one narrower still."], "caution": "The crystal's structure or ground state is in some doubt; see the notes after the results.", "values": {"refractive_index_at_long_wavelengths": 2.01, "electronic_permittivity": 4.02, "refractive_index_at_589_nm": 2.04, "refractive_index_at_589_nm_by_polarisation": {"at 14° from a": 2.01, "at 24° from c": 2.06, "along b": 2.06}, "birefringence_at_long_wavelengths": 0.044, "birefringence_at_589_nm": 0.047, "abbe_number": 40, "onset_of_direct_absorption_at_1_per_μm_eV": 5.5, "onset_above_band_gap_eV": 0.32, "onset_of_direct_absorption_at_10_per_μm_eV": 5.94, "direct_absorption_at_589_nm_per_μm": 0, "efficiency_of_an_ideal_solar_cell_0.5_μm_thick_by_direct_absorption_percent": 0.0}, "structure": {"cell": {"a": 14.33, "b": 3.651, "c": 8.932, "beta": 99.88}, "sites": [["Pm", "4i", 0.1348, 0, 0.4883], ["Pm", "4i", 0.1903, 0, 0.1378], ["Pm", "4i", 0.4662, 0, 0.1883], ["O", "2a", 0, 0, 0], ["O", "4i", 0.0266, 0, 0.6557], ["O", "4i", 0.297, 0, 0.3737], ["O", "4i", 0.3247, 0, 0.0273], ["O", "4i", 0.371, 0, 0.7148]], "relaxed_in": "r²SCAN", "starting_structure": "a calculated one from the Open Quantum Materials Database"}, "ground_state": {"method": "r²SCAN", "program": "our DFT code", "energy_above_hull_meV_per_atom": 11, "magnetic_order_without_4f_moments": "none"}, "notes_on_the_results": {"notes": ["Every transition is moved up by 1.00 eV, which makes the least direct gap 5.32 eV, as in HSE06. The band gap in HSE06 is 5.18 eV, and without phonons nothing is absorbed between the two.", "The transition across r²SCAN's least direct gap, at a point near k = (0.88, 0, −0.06), is weak: its Kane energy 2|p|²/m is 0.02 eV, as a mean over polarisations. The first transition at that point whose mean Kane energy is 1 eV or more lies 1.16 eV higher.", "Some polarisation reaches 1 per μm at 5.44 eV, and at 5.60 eV all of them do, a spread of 0.16 eV. The first polarisation lies at 43° from c and the last along b, 90° apart.", "Up to 12 eV, the mean ε₂, smoothed by 0.1 eV, has a peak of 6.8 at 8.8 eV.", "The onsets share the error of HSE06's gap. In our tests on crystals other than halides to which it gave 4 to 6 eV, HSE06 missed 14 measured band gaps by 0.4 eV on average, nearly always too narrow, and 28 edges of absorption by as much, either way.", "The remaining notes are on the crystal's structure and ground state.", "The crystal lies 11 meV per atom above another structure of this formula, one from the Materials Project in space group Ia-3."]}, "run_times": {"this_property": ["Our DFT code, HSE06 single point with band energies (15 atoms, 25 k-points, bands at 9 k-points): 2.7 min on 16 vCPUs (AMD EPYC).", "Our DFT code, r²SCAN single point with independent-particle optics, 2 runs (15 atoms, 80 k-points): 41 s (1 k-point for the optics, 58 empty bands) and 5.0 min (79 empty bands, k·p interpolation between the k-points) on 4 vCPUs.", "Together these used 65 vCPU-minutes."]}}